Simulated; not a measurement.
{"formula": "CaIn4", "space_group": "Imma", "property": "relaxed structure and formation energy", "method": {"name": "r²SCAN", "program": "dft", "known_error": "On alloys and other crystals with few anions or none in our tests, it missed measured formation enthalpies by 0.05 eV per atom and volumes by 1.5% on average. Its competing phases and elements may have used any of our builds. Put on one zero, their energies agreed within 0.13 meV per atom in nine of ten, but about one magnetic run in fifty ended in another state."}, "notes": ["A learned potential took the relaxation's first steps, and DFT finished it. No distortion of lower symmetry was looked for, except any that an order of spins or orbitals brings, so the crystal may be unstable against one.", "The hull is built from a list of measured and predicted phases of these elements, in the same method. Most of those were relaxed by a learned potential and then loosely by DFT, which in a few left the potential's cell as it was.", "The states at the Fermi level are averaged over about 0.1 eV.", "A label such as In1 counts that element's sites, in the structure's order.", "The formation energy is relative to fcc Ca and tetragonal In."], "structure": {"cell": {"a": 4.955, "b": 6.664, "c": 15.763}, "sites": [["Ca", "4e", 0, 0.25, 0.3944], ["In", "4a", 0, 0, 0], ["In", "4e", 0, 0.25, 0.6063], ["In", "8h", 0, 0.009, 0.8023]], "relaxed_in": "r²SCAN", "before_relaxation": {"source": "a calculated one from the Alexandria database", "space_group": "Imma", "cell": {"a": 4.981, "b": 6.692, "c": 15.972}, "sites": [["Ca", "4e", 0, 0.25, 0.3964], ["In", "4a", 0, 0, 0], ["In", "4e", 0, 0.25, 0.6059], ["In", "8h", 0, 0.003, 0.803]]}}, "values": {"formation_energy_eV_per_atom": -0.323, "energy_above_hull_meV_per_atom": 41, "cohesive_energy_eV_per_atom": 2.66, "band_gap_eV": 0.0, "states_at_fermi_level_per_eV_per_atom": 0.44, "unenhanced_sommerfeld_coefficient_mJ_per_K2_per_mol_of_atoms": 1.03, "density_g_per_cm3": 6.37, "volume_Å3_per_atom": 26.03, "magnetic_order": "none", "dimensions_of_bonding": 3, "is_polar": false, "nearest_neighbours_Å": {"In–In": 2.98, "Ca–In": 3.33}, "neighbours": {"Ca": "13 In at 3.33 to 3.55 Å", "In1": "8 In (2 at 3.12, 2 at 3.33 and 4 at 3.42 Å) and 4 Ca at 3.42 Å [cuboctahedron]", "In2": "10 In (4 at 3.29, 4 at 3.42 and 2 at 3.48 Å) and 3 Ca (2 at 3.33 and 1 at 3.34 Å)", "In3": "8 In at 2.98 to 3.48 Å and 3 Ca (2 at 3.35 and 1 at 3.55 Å)"}, "lowest_mixture_of_other_formulas": [{"formula": "CaIn2", "space_group": "P6_3/mmc", "share_of_atoms": 0.6, "formation_energy_eV_per_atom": -0.594, "structure_is_from": "the Materials Project"}, {"formula": "In", "space_group": "Cmce", "share_of_atoms": 0.4, "formation_energy_eV_per_atom": -0.019, "lies_below_the_elements_reference": true, "structure_is_by_analogy": true}], "energy_above_that_mixture_meV_per_atom": 41}, "notes_on_the_results": {"notes": ["Another structure of this formula, one built by analogy with a form of EuIn₄, in space group C2/m, lies 26 meV per atom below the crystal. That structure has a formation energy of −0.349 eV per atom and 27.5 Å³ per atom, and is listed with 10 atoms in its primitive cell. On its own mesh of k-points, that structure's gap is zero in r²SCAN.", "No moments survive from a start with parallel spins."]}, "run_times": {"relaxation_and_ground_state": ["The learned potential PET-MAD, first guess at the structure, which DFT may not use (10 atoms): 82 s on 4 vCPUs (AMD EPYC).", "r²SCAN single point, 4 runs (10 atoms): from 11 s (144 k-points, light settings) to 31 s (320 k-points) on 4 vCPUs (AMD EPYC), summing to 81 s.", "r²SCAN relaxation, 2 runs (10 atoms): 14 s (160 k-points, 8 steps) and 17 s (320 k-points, 6 steps) on 16 vCPUs (AMD EPYC).", "r²SCAN single point with band energies (10 atoms, 200 k-points, bands at 184 k-points): 12 s on 16 vCPUs (AMD EPYC).", "Together these used 22 vCPU-minutes."]}}